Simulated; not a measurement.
{"series": "Wet etching of Si(CH₃)₃–H, with 3 further water molecules", "what_changes": "the etchant", "about": "These values are gathered from the members' own records, and the series may have further members that aren't given here. A pair of members is compared in the methods that have both. The methods disagree on it if two put it in opposite orders, each by more than any stated margin, and it's otherwise too close to tell if one is within that margin. Signs are counted likewise. A percentage is null where the mean size is within the margin. Agreement between methods doesn't show that they're right.", "quantities": [{"quantity": "the free-energy barrier at 25 °C, in kJ/mol, as the largest rise from the separate reactants, their complex or an intermediate", "methods_and_checks": ["Each cluster is a free molecule, whose name gives the bond that breaks after a dash, or as atoms 1 and 2 of its SMILES, and one step's rate isn't a film's etch rate. The functionals' values are def2-TZVPD single points by PySCF 2.15.1, in SMD water unless another continuum is named, on B3LYP-D4's structures, which a learned potential proposed, and with B3LYP-D4's vibrations. Any CCSD(T) is Psi4 1.11's DLPNO, with MP2's correction to the basis limit and ωB97M-V's solvation. The separate reactants are the cluster alone, and the etchant with its waters, each at 1 mol/L but for water, which is pure. Every method's barrier is along the path whose top is the lowest found by ωB97M-V, though it may start from a minimum beside that path, and every method's highest free energy is on that same path, which needn't be the lowest by the other methods. These calculations missed their check against measurements. ωB97M-V's barriers are 13 kJ/mol (17%) off on average for molecules in water, and order 49 of 53 clearly different pairs rightly, but its differences are about as far off as the measured ones are large. Against films' etch rates it's 27 kJ/mol (30%) off for Si, Ge and their compounds, and 44 (54%) too low for metals' oxides. It orders only 24 of 35 clear pairs of films rightly, and wrongly makes nitride faster than silica in dilute HF, and Ge slower than Si in H₂O₂.", {"for": ["OH⁻"], "about": "Water's own path also runs in such a bath, so a barrier above water's doesn't mean that this etchant slows the step."}, {"for": ["H₂O₂, as an oxidant", "HO₂⁻, as an oxidant", "peracetic acid, as an oxidant"], "about": "In our oxidations by peroxides, ωB97M-V is on average 14 kJ/mol (about 12% of the barrier) above CCSD(T) at 100 highest saddles whose O–O is over 1.7 Å, by up to 49, but on average level with it at 292 shorter ones. So a barrier with a long O–O is probably too high, and its choice between two mechanisms with unlike O–O lengths is unreliable."}, {"for": ["H₂O₂, as an oxidant", "HO₂⁻, as an oxidant", "peracetic acid, as an oxidant"], "about": "The products' complex is the lowest oxidised form that was found, which may lie further steps beyond the last saddle."}], "members": [{"member": "water", "note": "Direct.", "ωB97M-V": 164.2, "PBE0-D3(BJ)": 160.5, "r²SCAN-D4": 153.8, "LC-ωPBE-D3(BJ)": 163.2, "CCSD(T)": 186.5, "ωB97M-V in C-PCM": 181.9}, {"member": "OH⁻", "note": "Associative.", "ωB97M-V": 80.4, "PBE0-D3(BJ)": 85.9, "r²SCAN-D4": 81.8, "LC-ωPBE-D3(BJ)": 87.0, "CCSD(T)": 85.4, "ωB97M-V in C-PCM": 86.8}, {"member": "HF", "note": "Direct.", "ωB97M-V": 127.5, "PBE0-D3(BJ)": 128.3, "r²SCAN-D4": 116.8, "LC-ωPBE-D3(BJ)": 131.3, "CCSD(T)": 141.8, "ωB97M-V in C-PCM": 141.9}, {"member": "F⁻", "note": "Associative.", "ωB97M-V": 104.5, "PBE0-D3(BJ)": 109.3, "r²SCAN-D4": 101.8, "LC-ωPBE-D3(BJ)": 115.6, "CCSD(T)": 114.7, "ωB97M-V in C-PCM": 104.3}, {"member": "HF₂⁻", "note": "Direct.", "ωB97M-V": 106.0, "PBE0-D3(BJ)": 106.8, "r²SCAN-D4": 94.7, "LC-ωPBE-D3(BJ)": 114.2, "CCSD(T)": 115.9, "ωB97M-V in C-PCM": 106.6}, {"member": "H₂O₂, as an oxidant", "note": "Oxidation in one step. Its record lists a doubt.", "ωB97M-V": 165.0, "PBE0-D3(BJ)": 130.1, "r²SCAN-D4": 90.3, "LC-ωPBE-D3(BJ)": 186.7, "CCSD(T)": 140.9, "ωB97M-V in C-PCM": 169.1}, {"member": "HO₂⁻, as an oxidant", "note": "Oxidation in several steps.", "ωB97M-V": 124.9, "PBE0-D3(BJ)": 117.6, "LC-ωPBE-D3(BJ)": 151.1, "CCSD(T)": 122.2, "ωB97M-V in C-PCM": 117.5}, {"member": "peracetic acid, as an oxidant", "note": "Oxidation in one step. Its record lists a doubt.", "ωB97M-V": 128.0, "PBE0-D3(BJ)": 99.9, "r²SCAN-D4": 66.8, "LC-ωPBE-D3(BJ)": 146.7, "ωB97M-V in C-PCM": 135.4}]}, {"quantity": "the path's highest free energy above the separate reactants at 25 °C, in kJ/mol", "methods_and_checks": ["Each cluster is a free molecule, whose name gives the bond that breaks after a dash, or as atoms 1 and 2 of its SMILES, and one step's rate isn't a film's etch rate. The functionals' values are def2-TZVPD single points by PySCF 2.15.1, in SMD water unless another continuum is named, on B3LYP-D4's structures, which a learned potential proposed, and with B3LYP-D4's vibrations. Any CCSD(T) is Psi4 1.11's DLPNO, with MP2's correction to the basis limit and ωB97M-V's solvation. The separate reactants are the cluster alone, and the etchant with its waters, each at 1 mol/L but for water, which is pure. Every method's barrier is along the path whose top is the lowest found by ωB97M-V, though it may start from a minimum beside that path, and every method's highest free energy is on that same path, which needn't be the lowest by the other methods. These calculations missed their check against measurements. ωB97M-V's barriers are 13 kJ/mol (17%) off on average for molecules in water, and order 49 of 53 clearly different pairs rightly, but its differences are about as far off as the measured ones are large. Against films' etch rates it's 27 kJ/mol (30%) off for Si, Ge and their compounds, and 44 (54%) too low for metals' oxides. It orders only 24 of 35 clear pairs of films rightly, and wrongly makes nitride faster than silica in dilute HF, and Ge slower than Si in H₂O₂.", {"for": ["OH⁻"], "about": "Water's own path also runs in such a bath, so a barrier above water's doesn't mean that this etchant slows the step."}, {"for": ["H₂O₂, as an oxidant", "HO₂⁻, as an oxidant", "peracetic acid, as an oxidant"], "about": "In our oxidations by peroxides, ωB97M-V is on average 14 kJ/mol (about 12% of the barrier) above CCSD(T) at 100 highest saddles whose O–O is over 1.7 Å, by up to 49, but on average level with it at 292 shorter ones. So a barrier with a long O–O is probably too high, and its choice between two mechanisms with unlike O–O lengths is unreliable."}, {"for": ["H₂O₂, as an oxidant", "HO₂⁻, as an oxidant", "peracetic acid, as an oxidant"], "about": "The products' complex is the lowest oxidised form that was found, which may lie further steps beyond the last saddle."}], "members": [{"member": "water", "ωB97M-V": 164.2, "PBE0-D3(BJ)": 160.5, "r²SCAN-D4": 153.8, "LC-ωPBE-D3(BJ)": 163.2, "CCSD(T)": 186.5, "ωB97M-V in C-PCM": 181.9}, {"member": "OH⁻", "ωB97M-V": 80.4, "PBE0-D3(BJ)": 85.9, "r²SCAN-D4": 81.8, "LC-ωPBE-D3(BJ)": 87.0, "CCSD(T)": 85.4, "ωB97M-V in C-PCM": 86.8}, {"member": "HF", "ωB97M-V": 127.5, "PBE0-D3(BJ)": 128.3, "r²SCAN-D4": 116.8, "LC-ωPBE-D3(BJ)": 131.3, "CCSD(T)": 141.8, "ωB97M-V in C-PCM": 141.9}, {"member": "F⁻", "ωB97M-V": 104.5, "PBE0-D3(BJ)": 109.3, "r²SCAN-D4": 101.8, "LC-ωPBE-D3(BJ)": 115.6, "CCSD(T)": 114.7, "ωB97M-V in C-PCM": 104.3}, {"member": "HF₂⁻", "ωB97M-V": 106.0, "PBE0-D3(BJ)": 106.8, "r²SCAN-D4": 94.7, "LC-ωPBE-D3(BJ)": 114.2, "CCSD(T)": 115.9, "ωB97M-V in C-PCM": 106.6}, {"member": "H₂O₂, as an oxidant", "ωB97M-V": 165.0, "PBE0-D3(BJ)": 130.1, "r²SCAN-D4": 90.3, "LC-ωPBE-D3(BJ)": 186.7, "CCSD(T)": 140.9, "ωB97M-V in C-PCM": 169.1}, {"member": "HO₂⁻, as an oxidant", "ωB97M-V": 124.9, "PBE0-D3(BJ)": 117.6, "LC-ωPBE-D3(BJ)": 151.1, "CCSD(T)": 122.2, "ωB97M-V in C-PCM": 117.5}, {"member": "peracetic acid, as an oxidant", "ωB97M-V": 128.0, "PBE0-D3(BJ)": 99.9, "r²SCAN-D4": 66.8, "LC-ωPBE-D3(BJ)": 146.7, "ωB97M-V in C-PCM": 135.4}]}, {"quantity": "the free energy of the whole reaction with the neutral reagent, between separate molecules with no explicit water at 25 °C, in kJ/mol", "methods_and_checks": ["Each cluster is a free molecule, whose name gives the bond that breaks after a dash, or as atoms 1 and 2 of its SMILES, and one step's rate isn't a film's etch rate. The functionals' values are def2-TZVPD single points by PySCF 2.15.1, in SMD water unless another continuum is named, on B3LYP-D4's structures, which a learned potential proposed, and with B3LYP-D4's vibrations. Any CCSD(T) is Psi4 1.11's DLPNO, with MP2's correction to the basis limit and ωB97M-V's solvation. The separate reactants are the cluster alone, and the etchant with its waters, each at 1 mol/L but for water, which is pure.", "Against eight measured equilibria, ωB97M-V's net reactions are 28 kJ/mol (109%) too favourable for the four in which HF replaces a borate's OH, and 6 (47%) off on average for the rest.", {"for": ["HF"], "about": "Against the NBS tables (Wagman et al., J. Phys. Chem. Ref. Data 11, Suppl. 2, 1982), ωB97M-V in SMD hydrates a lone HF 14 kJ/mol (43%) too weakly, and a water 4 kJ/mol (16%) too strongly, which by itself makes the side with HF too high."}], "members": [{"member": "water", "ωB97M-V": -78.4, "PBE0-D3(BJ)": -70.2, "r²SCAN-D4": -82.6, "LC-ωPBE-D3(BJ)": -74.2, "CCSD(T)": -76.2, "ωB97M-V in C-PCM": -85.0}, {"member": "HF", "ωB97M-V": -122.8, "PBE0-D3(BJ)": -112.9, "r²SCAN-D4": -128.9, "LC-ωPBE-D3(BJ)": -117.8, "CCSD(T)": -119.8, "ωB97M-V in C-PCM": -126.5}, {"member": "H₂O₂, as an oxidant", "ωB97M-V": -435.9, "PBE0-D3(BJ)": -428.4, "r²SCAN-D4": -431.8, "LC-ωPBE-D3(BJ)": -436.2, "CCSD(T)": -446.6, "ωB97M-V in C-PCM": -432.6}, {"member": "peracetic acid, as an oxidant", "ωB97M-V": -439.3, "PBE0-D3(BJ)": -429.4, "r²SCAN-D4": -425.7, "LC-ωPBE-D3(BJ)": -440.6, "CCSD(T)": -447.2, "ωB97M-V in C-PCM": -434.0}], "agreement": {"margin": 4.0, "all methods": {"on_each_member's_sign": {"agree": 4, "disagree": 0}, "on_each_pair's_order": {"agree": 5, "disagree": 1}}, "PBE0-D3(BJ) against ωB97M-V": {"on_each_member's_sign": {"agree": 4, "disagree": 0}, "on_each_pair's_order": {"agree": 5, "disagree": 0, "too_close_to_tell": 1}, "mean_difference": 8.88, "mean_absolute_difference_as_percent_of_the_mean_size": 3.3, "mean_absolute_difference_in_changes_between_members_as_percent_of_their_mean_size": 0.6}, "r²SCAN-D4 against ωB97M-V": {"on_each_member's_sign": {"agree": 4, "disagree": 0}, "on_each_pair's_order": {"agree": 5, "disagree": 0, "too_close_to_tell": 1}, "mean_difference": 1.85, "mean_absolute_difference_as_percent_of_the_mean_size": 2.6, "mean_absolute_difference_in_changes_between_members_as_percent_of_their_mean_size": 4.8}, "LC-ωPBE-D3(BJ) against ωB97M-V": {"on_each_member's_sign": {"agree": 4, "disagree": 0}, "on_each_pair's_order": {"agree": 5, "disagree": 0, "too_close_to_tell": 1}, "mean_difference": 1.9, "mean_absolute_difference_as_percent_of_the_mean_size": 1.0, "mean_absolute_difference_in_changes_between_members_as_percent_of_their_mean_size": 1.7}, "CCSD(T) against ωB97M-V": {"on_each_member's_sign": {"agree": 4, "disagree": 0}, "on_each_pair's_order": {"agree": 5, "disagree": 0, "too_close_to_tell": 1}, "mean_difference": -3.35, "mean_absolute_difference_as_percent_of_the_mean_size": 2.2, "mean_absolute_difference_in_changes_between_members_as_percent_of_their_mean_size": 3.7}, "ωB97M-V in C-PCM against ωB97M-V": {"on_each_member's_sign": {"agree": 4, "disagree": 0}, "on_each_pair's_order": {"agree": 5, "disagree": 0, "too_close_to_tell": 1}, "mean_difference": -0.425, "mean_absolute_difference_as_percent_of_the_mean_size": 1.8, "mean_absolute_difference_in_changes_between_members_as_percent_of_their_mean_size": 3.1}}}]}